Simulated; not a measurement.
{"molecule": "Mo(NtBu)Cl", "what": "How (tert-butylimido)chloromolybdenum ionises, takes up an electron and breaks into ions, in the gas", "formula": "C4H9ClMoN", "ligands": {"NtBu": "tert-butylimido"}, "about": "Each species is calculated as one molecule in vacuum, in its lowest form found. Molecules are chosen to fill series, and some have never been made.", "series": ["The ions of M(NtBu)Cl, in the gas", "The ions of MoClX (X doubly bound), in the gas", "The ions of Mo(NtBu)X, in the gas", "The ions of Mo(NtBu)ₙCl, in the gas", "The ions of Mo(NtBu)Clₙ, in the gas", "Ions by the loss of NtBu from M(NtBu)Cl, in the gas", "Ions by the loss of X from MoClX (X doubly bound), in the gas", "Ions by the loss of NtBu from Mo(NtBu)X, in the gas", "Ions by the loss of NtBu from Mo(NtBu)Clₙ, in the gas", "Ions by the loss of Cl from M(NtBu)Cl, in the gas", "Ions by the loss of Cl from MoClX (X doubly bound), in the gas", "Ions by the loss of X from Mo(NtBu)X, in the gas", "Ions by the loss of Cl from Mo(NtBu)ₙCl, in the gas"], "method": {"program": "PySCF 2.15.1, with density fitting. Our own code converges most of its orbitals, by direct minimisation, moves the atoms, and does some of its sums in a faster order.", "structures": "Relaxed in ωB97X-D3(BJ) and def2-TZVP (def2-SVP on C and H past 12 atoms), with core potentials beyond Kr, and with diffuse s and p functions for an anion. Differences of its forces gave the harmonic vibrations. Hirshfeld's charges and spins rest on spherical, spin-restricted Hartree–Fock atoms in their ground configurations, with fractional fillings.", "search": "A neutral's shapes, conformers and spins were searched with the learned potential OrbMol-v2, and then with DFT. Each ion was relaxed in its likely spins, first in def2-SVP, from the neutral's structure, from forms that the potential proposed and, with up to 8 atoms, from stretched and bent ones. It's the lowest form that any start reached, even if its bonds changed. Other isomers weren't searched for, and may lie lower.", "energies": "Differences of single points on those structures, with all electrons and scalar relativity (X2C), in x2c-TZVPPall with diffuse s, p and d functions (on H, x2c-TZVPall with a diffuse s). Each electronic state is the lowest found in ωB97X-D3(BJ), and the other methods start from it. Open shells are unrestricted, and so is a singlet where that was found to lower it. The main method is ωB97M-V, whose VV10 term is added after convergence, and B2GP-PLYP is a double hybrid. Each species has the spin that is lowest in ωB97M-V, unless all three other functionals put another lower. PBE0, and r²SCAN more so, tend to spread a hole or an extra electron too widely, which makes such ions too stable. An anion counts only if it holds its electron, in ωB97M-V and at its own structure, since the energy of one that doesn't depends on the basis.", "CCSD(T)": "On BHandHLYP's determinant of the same state, in x2c-QZVPPall with diffuse s to f functions (on H, x2c-TZVPPall with diffuse s and p). The empty orbitals are cut to the natural ones with fillings over about 10⁻⁴, and MP2 adds the rest. The valence is correlated, with the outer core of groups 1 to 12 and the filled d shell of groups 13 and 14. It isn't extrapolated to a complete basis.", "shared_terms": "Every method's value includes the same spin–orbit shift, from two-component X2C with Boettger's screening, in a split-valence basis, with 30% exact and 70% non-collinear Slater exchange, whose spin part is scaled where a transition metal's spin would otherwise change. In tests that scaling itself lowered a state by up to 0.14 eV (2% of an ionisation energy), and which states had it isn't recorded. The shift can also miss much of a degenerate level's lowering, which matters most in small radicals of heavy metals. Adiabatic values and thresholds are for 0 K, with the same unscaled zero-point energies. Vertical ones have none. An affinity is positive where the anion lies below the neutral.", "neutrals_whose_search_was_refined_in_PBE0-D3(BJ)_in_dft": ["MoCl"]}, "checks_against_measurements": ["On 24 measured vertical ionisation energies of transition metals' compounds (d⁰ and d¹⁰ halides and oxides, metallocenes and two carbonyls), ωB97M-V is off by a mean of 0.22 eV (2.3%), which passes the limit of 5% that was set beforehand, as do its trends. It had no case like this one, so this counts as unchecked.", "On 23 measured adiabatic ionisation energies of transition metals' compounds (small oxides, carbonyls, Cp compounds and three monofluorides), ωB97M-V is off by a mean of 0.22 eV (2.9%), which passes the limit of 5% that was set beforehand, as do its trends. It had no case like this one, so this counts as unchecked.", "On 36 measured adiabatic electron affinities of transition metals' compounds (mostly oxides and carbonyls, with only two halides), ωB97M-V is off by a mean of 0.20 eV (9.8%), which passes the limit of 12% that was set beforehand, as do its trends. It had no case like this one, so this counts as unchecked.", "On 14 measured vertical detachment energies (two thirds of them of metal halides' closed-shell anions), ωB97M-V is off by a mean of 0.13 eV (2.7%), but that is too few to judge. It gave no value for 1 more. Its mean signed error is -2.0%, and its largest is 0.22 eV. Its differences between related molecules are 17% off, and 5 of the 5 that are clearly not zero have the right sign. The other methods' mean errors are PBE0-D3(BJ) 11.1% on 14, r²SCAN-D4 15.0% on 14, B2GP-PLYP-D3(BJ) 5.4% on 14, CCSD(T) 1.2% on 14.", "On 16 measured thresholds of dissociative ionisation (of halomethanes, three hydrides and three carbonyls), ωB97M-V is off by a mean of 0.25 eV (2.1%), which passes the limit of 3% that was set beforehand, as do its trends. It had no case like this one, so this counts as unchecked.", "Vertical affinities and the other thresholds have no check of their own."], "check_of_the_search": "120 of these molecules, of up to 25 atoms, were drawn at random and calculated again from other starts, with twice the search. Of 63 main-group ones, 59 kept their ionisation energies and adiabatic affinity within 0.05 eV (about 0.5% of an ionisation energy), and in 1 a value changed by over 0.2 eV or only one search found the ion. Of 57 with a transition metal, 54 kept their ionisation energies and adiabatic affinity within 0.05 eV (about 0.5% of an ionisation energy), and in none a value changed by over 0.2 eV or only one search found the ion.", "check_in_a_second_code": "Psi4 1.11 repeated ωB97M-V's single points for 56 small molecules drawn at random, from its own first guess and with no search for the electronic state. Of 99 adiabatic ionisation energies and affinities, 88 agree within 0.02 eV (about 0.2% of an ionisation energy, or 1% of an affinity), and 9 differ by over 0.1 eV. In 8 of those Psi4's total energies are the higher, as they would be if it stopped in a higher state. The median difference is 0.3 meV. ", "doubts": ["Some of these results are doubtful; see the notes after them."], "ionisation": {"vertical_ionisation_energy": {"eV": {"ωB97M-V": 7.78, "PBE0-D3(BJ)": 7.83, "r²SCAN-D4": 7.91, "B2GP-PLYP-D3(BJ)": 7.98, "CCSD(T)": 7.94}, "agreement": "They agree on its sign, and span 0.20 eV (3% of ωB97M-V's).", "of_which_eV": {"spin–orbit": 0.0}}, "adiabatic_ionisation_energy": {"eV": {"ωB97M-V": 7.33, "PBE0-D3(BJ)": 7.31, "r²SCAN-D4": 7.29, "B2GP-PLYP-D3(BJ)": 7.32, "CCSD(T)": 7.41}, "agreement": "They agree on its sign, and span 0.12 eV (2% of ωB97M-V's).", "of_which_eV": {"zero-point": 0.01, "spin–orbit": 0.0}}, "the_ion's_relaxation_from_the_neutral's_structure_in_ωB97M-V_eV": -0.47, "the_orbital_that_is_emptied_in_ωB97M-V": {"percent_on": {"Mo 5s": 43, "Mo 4d": 41, "N 2p": 6, "beyond the free atoms' filled and partly filled shells": 5}, "rms_radius_Å": 1.7, "without_that_electron_it_is_a": "triplet"}}, "attachment": {"vertical_electron_affinity": {"eV": {"ωB97M-V": 1.27, "PBE0-D3(BJ)": 0.93, "r²SCAN-D4": 0.83, "B2GP-PLYP-D3(BJ)": 1.23, "CCSD(T)": 1.21}, "agreement": "They agree on its sign, and span 0.44 eV (35% of ωB97M-V's).", "of_which_eV": {"spin–orbit": 0.0}}, "adiabatic_electron_affinity": {"eV": {"ωB97M-V": 1.38, "PBE0-D3(BJ)": 1.01, "r²SCAN-D4": 0.9, "B2GP-PLYP-D3(BJ)": 1.34, "CCSD(T)": 1.34}, "agreement": "They agree on its sign, and span 0.48 eV (35% of ωB97M-V's).", "of_which_eV": {"zero-point": 0.02, "spin–orbit": 0.0}}, "anion's_vertical_detachment_energy": {"eV": {"ωB97M-V": 1.42, "PBE0-D3(BJ)": 1.03, "r²SCAN-D4": 0.91, "B2GP-PLYP-D3(BJ)": 1.39, "CCSD(T)": 1.33}, "agreement": "They agree on its sign, and span 0.51 eV (36% of ωB97M-V's).", "of_which_eV": {"spin–orbit": 0.0}}, "the_ion's_relaxation_from_the_neutral's_structure_in_ωB97M-V_eV": -0.08, "the_extra_electron's_orbital_in_the_relaxed_anion_in_ωB97M-V": {"percent_on": {"Mo 5s": 60, "Mo 4d": 36}, "rms_radius_Å": 2.1, "without_that_electron_it_is_a": "quartet"}}, "breaking": {"a_threshold_is": "The least energy that an electron has to bring, for two parts at rest in their lowest forms. An ion can appear later than that, since no barrier or rate of breaking is calculated, and attachment happens only at the molecule's resonances, which aren't calculated either. A negative threshold means that the step gives out energy. To break a bond into neutrals or an ion pair, an electron usually has to excite the molecule first, which can take several eV more than the energy given. Only the breaks that are listed were calculated, and another, such as one within a ligand or the loss of H2 or HX, may need less.", "breaks": [{"parts": [{"species": "MoCl", "name": "molybdenum monochloride", "spins": {"MoCl": "sextet", "MoCl⁺": "quintet", "MoCl⁻": "septet"}, "in_ωB97M-V_eV": {"adiabatic ionisation energy": 7.99, "adiabatic electron affinity": 1.12}}, {"species": "NtBu", "name": "tert-butylnitrene", "spins": {"NtBu": "triplet", "NtBu⁺": "doublet", "NtBu⁻": "doublet"}, "in_ωB97M-V_eV": {"adiabatic ionisation energy, to NtBu⁺ (rearranged)": 6.0, "adiabatic electron affinity": 0.28}, "notes": ["NtBu⁺ has 1 stretched or broken C–C bond (2.60 Å) and 1 new C–N contact at a bonding distance (1.42 Å)."]}], "thresholds": [{"bond dissociation energy at 0 K": "Mo(NtBu)Cl → MoCl + NtBu", "eV": {"ωB97M-V": 4.49, "PBE0-D3(BJ)": 4.49, "r²SCAN-D4": 4.56, "B2GP-PLYP-D3(BJ)": 4.94, "CCSD(T)": 4.98}, "agreement": "They agree on its sign, and span 0.49 eV (11% of ωB97M-V's).", "of_which_eV": {"zero-point": -0.11, "spin–orbit": 0.0}}, {"dissociative ionisation": "e⁻ + Mo(NtBu)Cl → MoCl⁺ + NtBu + 2 e⁻", "eV": {"ωB97M-V": 12.48, "PBE0-D3(BJ)": 12.62, "r²SCAN-D4": 12.87, "B2GP-PLYP-D3(BJ)": 12.98, "CCSD(T)": 13.13}, "agreement": "They agree on its sign, and span 0.65 eV (5% of ωB97M-V's).", "of_which_eV": {"zero-point": -0.1, "spin–orbit": -0.05}, "dissociation_energy_of_Mo(NtBu)Cl⁺_into_these_in_ωB97M-V_eV": 5.15}, {"dissociative ionisation": "e⁻ + Mo(NtBu)Cl → MoCl + NtBu⁺ (rearranged) + 2 e⁻", "eV": {"ωB97M-V": 10.49, "PBE0-D3(BJ)": 10.41, "r²SCAN-D4": 10.46, "B2GP-PLYP-D3(BJ)": 10.95, "CCSD(T)": 11.13}, "agreement": "They agree on its sign, and span 0.72 eV (7% of ωB97M-V's).", "of_which_eV": {"zero-point": -0.11, "spin–orbit": 0.0}, "dissociation_energy_of_Mo(NtBu)Cl⁺_into_these_in_ωB97M-V_eV": 3.16}, {"dissociative attachment": "e⁻ + Mo(NtBu)Cl → MoCl⁻ + NtBu", "eV": {"ωB97M-V": 3.37, "PBE0-D3(BJ)": 3.35, "r²SCAN-D4": 3.38, "B2GP-PLYP-D3(BJ)": 3.87, "CCSD(T)": 3.76}, "agreement": "They agree on its sign, and span 0.52 eV (15% of ωB97M-V's).", "of_which_eV": {"zero-point": -0.12, "spin–orbit": 0.01}, "dissociation_energy_of_Mo(NtBu)Cl⁻_into_these_in_ωB97M-V_eV": 4.75}, {"dissociative attachment": "e⁻ + Mo(NtBu)Cl → MoCl + NtBu⁻", "eV": {"ωB97M-V": 4.21, "PBE0-D3(BJ)": 4.28, "r²SCAN-D4": 4.27, "B2GP-PLYP-D3(BJ)": 4.7, "CCSD(T)": 4.66}, "agreement": "They agree on its sign, and span 0.49 eV (12% of ωB97M-V's).", "of_which_eV": {"zero-point": -0.19, "spin–orbit": 0.0}, "dissociation_energy_of_Mo(NtBu)Cl⁻_into_these_in_ωB97M-V_eV": 5.59}, {"ion pair": "e⁻ + Mo(NtBu)Cl → MoCl⁻ + NtBu⁺ (rearranged) + e⁻", "eV": {"ωB97M-V": 9.37, "PBE0-D3(BJ)": 9.27, "r²SCAN-D4": 9.29, "B2GP-PLYP-D3(BJ)": 9.87, "CCSD(T)": 9.9}, "agreement": "They agree on its sign, and span 0.63 eV (7% of ωB97M-V's).", "of_which_eV": {"zero-point": -0.12, "spin–orbit": 0.01}}]}, {"parts": [{"species": "Mo(NtBu)", "name": "(tert-butylimido)molybdenum", "spins": {"Mo(NtBu)": "triplet", "Mo(NtBu)⁺": "quartet", "Mo(NtBu)⁻": "quartet"}, "in_ωB97M-V_eV": {"adiabatic ionisation energy": 5.99, "adiabatic electron affinity": 0.8}}, {"species": "Cl", "name": "chlorine atom", "spins": {"Cl": "doublet", "Cl⁺": "triplet", "Cl⁻": "singlet"}, "in_ωB97M-V_eV": {"adiabatic ionisation energy": 12.99, "adiabatic electron affinity": 3.59}}], "thresholds": [{"bond dissociation energy at 0 K": "Mo(NtBu)Cl → Mo(NtBu) + Cl", "eV": {"ωB97M-V": 5.0, "PBE0-D3(BJ)": 5.27, "r²SCAN-D4": 5.46, "B2GP-PLYP-D3(BJ)": 5.05, "CCSD(T)": 4.95}, "agreement": "They agree on its sign, and span 0.51 eV (10% of ωB97M-V's).", "of_which_eV": {"zero-point": -0.03, "spin–orbit": -0.05}}, {"dissociative ionisation": "e⁻ + Mo(NtBu)Cl → Mo(NtBu)⁺ + Cl + 2 e⁻", "eV": {"ωB97M-V": 10.99, "PBE0-D3(BJ)": 10.92, "r²SCAN-D4": 10.98, "B2GP-PLYP-D3(BJ)": 11.06, "CCSD(T)": 10.99}, "agreement": "They agree on its sign, and span 0.14 eV (1% of ωB97M-V's).", "of_which_eV": {"zero-point": -0.04, "spin–orbit": -0.04}, "dissociation_energy_of_Mo(NtBu)Cl⁺_into_these_in_ωB97M-V_eV": 3.67}, {"dissociative ionisation": "e⁻ + Mo(NtBu)Cl → Mo(NtBu) + Cl⁺ + 2 e⁻", "eV": {"ωB97M-V": 17.99, "PBE0-D3(BJ)": 18.24, "r²SCAN-D4": 18.49, "B2GP-PLYP-D3(BJ)": 17.94, "CCSD(T)": 17.85}, "agreement": "They agree on its sign, and span 0.64 eV (4% of ωB97M-V's).", "of_which_eV": {"zero-point": -0.03, "spin–orbit": -0.02}, "dissociation_energy_of_Mo(NtBu)Cl⁺_into_these_in_ωB97M-V_eV": 10.66}, {"dissociative attachment": "e⁻ + Mo(NtBu)Cl → Mo(NtBu)⁻ + Cl", "eV": {"ωB97M-V": 4.21, "PBE0-D3(BJ)": 4.41, "r²SCAN-D4": 4.44, "B2GP-PLYP-D3(BJ)": 4.43, "CCSD(T)": 4.18}, "agreement": "They agree on its sign, and span 0.26 eV (6% of ωB97M-V's).", "of_which_eV": {"zero-point": -0.08, "spin–orbit": -0.05}, "dissociation_energy_of_Mo(NtBu)Cl⁻_into_these_in_ωB97M-V_eV": 5.59}, {"dissociative attachment": "e⁻ + Mo(NtBu)Cl → Mo(NtBu) + Cl⁻", "eV": {"ωB97M-V": 1.42, "PBE0-D3(BJ)": 1.75, "r²SCAN-D4": 1.89, "B2GP-PLYP-D3(BJ)": 1.55, "CCSD(T)": 1.43}, "agreement": "They agree on its sign, and span 0.47 eV (33% of ωB97M-V's).", "of_which_eV": {"zero-point": -0.03, "spin–orbit": -0.01}, "dissociation_energy_of_Mo(NtBu)Cl⁻_into_these_in_ωB97M-V_eV": 2.8}, {"ion pair": "e⁻ + Mo(NtBu)Cl → Mo(NtBu)⁺ + Cl⁻ + e⁻", "eV": {"ωB97M-V": 7.41, "PBE0-D3(BJ)": 7.4, "r²SCAN-D4": 7.41, "B2GP-PLYP-D3(BJ)": 7.55, "CCSD(T)": 7.47}, "agreement": "They agree on its sign, and span 0.15 eV (2% of ωB97M-V's).", "of_which_eV": {"zero-point": -0.04, "spin–orbit": 0.0}}]}], "notes": ["In ωB97M-V the lowest dissociative ionisation here is e⁻ + Mo(NtBu)Cl → MoCl + NtBu⁺ (rearranged) + 2 e⁻, at 10.49 eV. Another is lower in CCSD(T).", "Of the thresholds given, the lowest whose ion keeps its own bonds is e⁻ + Mo(NtBu)Cl → Mo(NtBu)⁺ + Cl + 2 e⁻, at 10.99 eV.", "In ωB97M-V the lowest dissociative attachment here is e⁻ + Mo(NtBu)Cl → Mo(NtBu) + Cl⁻, at 1.42 eV. It's the lowest in the other methods too."]}, "structures": [{"species": "Mo(NtBu)Cl", "spin": "quartet", "⟨S²⟩_in_ωB97M-V": 3.81, "spins_relaxed": ["doublet", "quartet"], "starts_relaxed": {"by the learned potential": 66, "by DFT": 4}, "in_ωB97X-D3(BJ)": {"parts": [{"part": "Mo", "count": 1, "Hirshfeld_charge_e": 0.48, "Hirshfeld_spin": 3.04}, {"part": "NtBu", "count": 1, "distances_Å": {"Mo–N": 1.714}, "Hirshfeld_charge_e": -0.17, "Hirshfeld_spin": -0.1}, {"part": "Cl", "count": 1, "distances_Å": {"Mo–Cl": 2.326}, "Hirshfeld_charge_e": -0.31, "Hirshfeld_spin": 0.06}], "angles_degrees": {"Cl–Mo–N": [150]}, "zero_point_energy_eV": 3.487, "atoms_Å": "Mo 0.000 0.000 0.000; C 3.722 1.014 -1.212; C 2.290 1.403 -1.604; C 2.086 2.919 -1.481; C 1.963 0.922 -3.023; N 1.383 0.754 -0.677; H 3.940 1.333 -0.182; H 4.447 1.492 -1.889; H 3.855 -0.077 -1.272; H 2.770 3.453 -2.160; H 2.284 3.253 -0.452; H 1.052 3.191 -1.743; H 0.927 1.182 -3.290; H 2.077 -0.170 -3.096; H 2.640 1.392 -3.755; Cl -2.180 -0.780 -0.224"}}, {"species": "Mo(NtBu)Cl⁺", "spin": "triplet", "⟨S²⟩_in_ωB97M-V": 2.04, "spins_relaxed": ["singlet", "triplet", "quintet"], "electronic_energies_of_other_low_spins_over_this_one_eV": {"singlet": {"ωB97M-V": 0.36, "PBE0-D3(BJ)": 0.37, "r²SCAN-D4": 0.27, "B2GP-PLYP-D3(BJ)": 0.05, "note": "This is a mixture of spins (⟨S²⟩ is 1.00 in ωB97M-V), so the pure singlet's gap may differ much. It's probably about twice as large."}}, "starts_relaxed": {"by the learned potential": 52, "by DFT": 7}, "in_ωB97X-D3(BJ)": {"parts": [{"part": "Mo", "count": 1, "Hirshfeld_charge_e": 0.93, "Hirshfeld_spin": 2.05}, {"part": "NtBu", "count": 1, "distances_Å": {"Mo–N": 1.656}, "Hirshfeld_charge_e": 0.18, "Hirshfeld_spin": -0.16}, {"part": "Cl", "count": 1, "distances_Å": {"Mo–Cl": 2.217}, "Hirshfeld_charge_e": -0.11, "Hirshfeld_spin": 0.11}], "angles_degrees": {"Cl–Mo–N": [108]}, "zero_point_energy_eV": 3.495, "atoms_Å": "Mo 0.000 0.000 0.000; C 3.442 -1.245 -0.687; C 2.914 -0.846 0.695; C 2.901 -2.026 1.672; C 3.656 0.368 1.267; N 1.516 -0.435 0.505; H 3.395 -0.399 -1.389; H 2.870 -2.088 -1.102; H 4.493 -1.554 -0.588; H 3.936 -2.361 1.833; H 2.326 -2.872 1.266; H 2.480 -1.734 2.645; H 3.237 0.671 2.238; H 4.711 0.095 1.419; H 3.618 1.220 0.572; Cl -0.047 -0.093 -2.214"}}, {"species": "Mo(NtBu)Cl⁻", "spin": "triplet", "⟨S²⟩_in_ωB97M-V": 2.05, "spins_relaxed": ["singlet", "triplet", "quintet"], "electronic_energies_of_other_low_spins_over_this_one_eV": {"singlet": {"ωB97M-V": 0.43, "PBE0-D3(BJ)": 0.29, "r²SCAN-D4": 0.04, "B2GP-PLYP-D3(BJ)": 0.27, "note": "This is a mixture of spins (⟨S²⟩ is 1.00 in ωB97M-V), so the pure singlet's gap may differ much. It's probably about twice as large."}}, "starts_relaxed": {"by the learned potential": 52, "by DFT": 5}, "in_ωB97X-D3(BJ)": {"parts": [{"part": "Mo", "count": 1, "Hirshfeld_charge_e": -0.06, "Hirshfeld_spin": 2.13}, {"part": "NtBu", "count": 1, "distances_Å": {"Mo–N": 1.731}, "Hirshfeld_charge_e": -0.49, "Hirshfeld_spin": -0.14}, {"part": "Cl", "count": 1, "distances_Å": {"Mo–Cl": 2.394}, "Hirshfeld_charge_e": -0.45, "Hirshfeld_spin": 0.01}], "angles_degrees": {"Cl–Mo–N": [176]}, "zero_point_energy_eV": 3.464, "atoms_Å": "Mo 0.000 0.000 0.000; C 3.746 0.909 -0.971; C 2.401 1.371 -1.550; C 2.259 2.894 -1.410; C 2.291 0.962 -3.026; N 1.338 0.738 -0.813; H 3.805 1.177 0.096; H 4.597 1.369 -1.505; H 3.828 -0.187 -1.045; H 3.055 3.427 -1.961; H 2.307 3.177 -0.347; H 1.279 3.214 -1.798; H 1.311 1.267 -3.425; H 2.362 -0.134 -3.115; H 3.089 1.425 -3.635; Cl -1.956 -0.970 0.983"}}], "notes_on_the_results": {"doubts": ["ωB97M-V is 0.64 eV from CCSD(T) for e⁻ + Mo(NtBu)Cl → MoCl⁺ + NtBu + 2 e⁻ (and over 0.35 eV for 5 more thresholds), so the main value is unsure.", "CCSD(T) is unsure, since its triples move it by 0.66 eV for e⁻ + Mo(NtBu)Cl → MoCl⁺ + NtBu + 2 e⁻ (and over 0.6 eV for 2 more thresholds).", "In the reference determinant of B2GP-PLYP-D3(BJ), Mo(NtBu)Cl⁺ is a mixture of spins (⟨S²⟩ is 2.28, against 2.00 for a pure triplet), which makes B2GP-PLYP-D3(BJ) less sure.", "In the reference determinant of B2GP-PLYP-D3(BJ), Mo(NtBu)Cl⁻ is a mixture of spins (⟨S²⟩ is 2.17, against 2.00 for a pure triplet), which makes B2GP-PLYP-D3(BJ) less sure.", "The quintet of MoCl⁻ lies too close to its septet to be sure of its spin.", "The methods disagree on the spin of Mo(NtBu): the quintet is lower in PBE0-D3(BJ) and r²SCAN-D4, by up to 0.35 eV. The relaxed Mo(NtBu) is taken as the triplet in every method.", "In the reference determinant of CCSD(T), Mo(NtBu) is a mixture of spins (⟨S²⟩ is 2.23, against 2.00 for a pure triplet), which makes CCSD(T) and B2GP-PLYP-D3(BJ) less sure.", "In the reference determinant of B2GP-PLYP-D3(BJ), Mo(NtBu)⁺ is a mixture of spins (⟨S²⟩ is 4.16, against 3.75 for a pure quartet), which makes B2GP-PLYP-D3(BJ) less sure.", "In the reference determinant of B2GP-PLYP-D3(BJ), Mo(NtBu)⁻ is a mixture of spins (⟨S²⟩ is 4.26, against 3.75 for a pure quartet), which makes B2GP-PLYP-D3(BJ) less sure.", "In the reference determinant of CCSD(T), Mo(NtBu)Cl⁺ at the neutral's structure is a mixture of spins (⟨S²⟩ is 2.17, against 2.00 for a pure triplet), which makes CCSD(T) and B2GP-PLYP-D3(BJ) less sure.", "In the reference determinant of B2GP-PLYP-D3(BJ), Mo(NtBu)Cl⁻ at the neutral's structure is a mixture of spins (⟨S²⟩ is 2.18, against 2.00 for a pure triplet), which makes B2GP-PLYP-D3(BJ) less sure."]}, "run_times": ["search over shapes, conformers and spins, with the learned potential OrbMol-v2, 3 runs (14 to 16 atoms): 23 to 77 s each on 4 vCPUs (AMD EPYC, Intel Xeon).", "ωB97X-D3(BJ) relaxations of a neutral species, with its vibrations, and its single points in four functionals and with spin–orbit coupling, and its ions at that structure, its Hartree–Fock orbitals and its dipole in small fields, in PySCF, 2 runs (15 to 16 atoms): 1,207 to 1,756 s each on 8 vCPUs (Intel Xeon).", "CCSD(T) in a quadruple-zeta basis, in PySCF, 6 runs (16 atoms): 3,654 to 9,749 s each on 32 vCPUs (AMD EPYC, Intel Xeon).", "search over the ions' shapes, conformers and spins, with the learned potential OrbMol-v2, 3 runs (14 to 16 atoms): 54 to 147 s each on 4 vCPUs (AMD EPYC).", "ωB97X-D3(BJ) relaxations of a cation, with its vibrations, and its single points in four functionals and with spin–orbit coupling, in PySCF, 2 runs (15 to 16 atoms): 643 to 1,390 s each on 8 vCPUs (AMD EPYC).", "ωB97X-D3(BJ) relaxations of an anion, with its vibrations, and its single points in four functionals and with spin–orbit coupling, in PySCF, 2 runs (15 to 16 atoms): 1,118 to 1,260 s each on 8 vCPUs (AMD EPYC).", "ωB97X-D3(BJ) relaxations of a neutral species, with its vibrations, and its single points in four functionals and with spin–orbit coupling, and its ions at that structure, its Hartree–Fock orbitals and its dipole in small fields, in PySCF, 3 runs (1 to 14 atoms): 20 to 732 s each on 4 vCPUs (AMD EPYC).", "CCSD(T) in a quadruple-zeta basis, in PySCF, 9 runs (2 to 14 atoms): 37 to 909 s each on 8 vCPUs (AMD EPYC, Intel Xeon).", "ωB97X-D3(BJ) relaxations of a cation, with its vibrations, and its single points in four functionals and with spin–orbit coupling, in PySCF, 3 runs (1 to 14 atoms): 14 to 588 s each on 4 vCPUs (AMD EPYC).", "ωB97X-D3(BJ) relaxations of an anion, with its vibrations, and its single points in four functionals and with spin–orbit coupling, in PySCF, 3 runs (1 to 14 atoms): 13 to 656 s each on 4 vCPUs (AMD EPYC).", "CCSD(T) in a quadruple-zeta basis, in PySCF, 6 runs (15 atoms): 3,464 to 8,628 s each on 16 vCPUs (AMD EPYC, Intel Xeon).", "CCSD(T) in a quadruple-zeta basis, in PySCF, 3 runs (1 atoms): 6 to 10 s each on 4 vCPUs (AMD EPYC)."]}